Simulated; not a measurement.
{"formula": "K3YU2Se6", "space_group": "C2/m", "property": "orbital make-up of the electronic states", "method": {"name": "r²SCAN+rVV10, with Löwdin's projections of the states", "program": "our DFT code", "known_error": "In our tests on 61 crystals, our DFT code and VASP agreed within 0.05 eV on a centre and 1 point on a share nine times in ten, but another choice of orbitals often changes a share by 10 to 60% of itself, and typically moves a centre by 0.1 eV, or by 0.3 for an early metal's d and 0.7 for a metal's p."}, "notes": ["Our DFT code projects the states on free atoms' orbitals, made orthogonal by Löwdin's method, and our own script averages over energy, so counts and shares are approximate.", "A shell's centre is the mean energy of the middle 80% of its filled states, over all its element's atoms, and its marks are the means around their 10% and 90% points. Its count includes its share of the bonds, so a formally empty shell has one too.", "Energies are from the valence-band top, and states are counted down to −12 eV, or −17 for K 3p, Y 4d, U 6d and Se 4p. A shell may have gaps between its marks, so its centre is a mean and needn't be a level. Weight in a distant band can pull a mark far out, and the centre too.", "In reality the 5f states of U are much changed by spin–orbit coupling and by correlation, which are left out, so their figures are only a rough guide.", "The shares of the highest filled and the lowest empty state are means over any states that are degenerate with them. Those within 0.3 eV can differ, since a flatter band nearby can outweigh that state.", "The rest of the states lies in shells that aren't named, such as most elements' outer s, or in no orbital, as between the atoms. Most metals' empty p shells aren't projected on, so their neighbours' counts and shares take in part of that weight.", "The d shells of Y and U are wide enough to take in part of the neighbours' states, so their weight in the filled states can be too high.", "These states are calculated without spin–orbit coupling, which would split Se 4p.", "The remaining notes are on the crystal's structure and ground state.", "A partly filled 5f shell has several states in r²SCAN, and a calculation can end in one that is up to 0.1 eV per atom above the lowest, with another gap and another ranking of the magnetic orders.", "The ground state's moments on uranium are the spins alone, without the orbital moments that spin–orbit coupling brings. The real moments on uranium, and their order, may be quite different, or they may vanish.", "r²SCAN puts the filled 5f levels of uranium too high and the empty ones too low, so the real gap may be much wider than r²SCAN's.", "The ground state's band edges weren't searched for again with spin–orbit coupling, so its gap with that may be too wide. The ground state's two gaps alone don't show whether spin–orbit coupling has inverted the bands.", "With spin–orbit coupling a gap in r²SCAN+rVV10 is usually too narrow, unless the bands are inverted, so it needn't be nearer the real one than the gap without.", "r²SCAN+rVV10 can choose the wrong magnetic order, or give one to a crystal that really has none."], "values": {"filled_shells": {"K 3p": {"electrons_per_atom": 6.0, "centre_eV": -14.94, "lower_mark_eV": -15.1, "upper_mark_eV": -14.7}, "Y 4d": {"electrons_per_atom": 1.7, "centre_eV": null, "lower_mark_eV": null, "upper_mark_eV": -2.2}, "U 6d": {"electrons_per_atom": 2.0, "centre_eV": null, "lower_mark_eV": null, "upper_mark_eV": -2.8}, "U 5f": {"electrons_per_atom": 3.2, "centre_eV": -0.27, "lower_mark_eV": -2.1, "upper_mark_eV": 0.0}, "Se 4p": {"electrons_per_atom": 4.8, "centre_eV": -3.35, "lower_mark_eV": -4.4, "upper_mark_eV": -2.5}}, "shares_within_0.3_eV_of_the_valence_band_top_percent": {"U 5f": 91, "Se 4p": 4, "U 6d": 2, "Y 4d": 2, "the rest": 1}, "shares_within_0.3_eV_of_the_conduction_band_bottom_percent": {"U 6d": 48, "Y 4d": 24, "Se 4p": 9, "U 5f": 5, "the rest": 15}, "shares_of_the_highest_filled_state_percent": {"U 5f": 90, "Se 4p": 6, "Y 4d": 2, "U 6d": 1, "the rest": 1}, "shares_of_the_lowest_empty_state_percent": {"U 6d": 52, "Y 4d": 24, "Se 4p": 7, "U 5f": 1, "the rest": 16}}, "structure": {"cell": {"a": 7.394, "b": 12.806, "c": 7.962, "beta": 108.04}, "sites": [["K", "2a", 0, 0, 0], ["K", "4g", 0, 0.3321, 0], ["Y", "2d", 0, 0.5, 0.5], ["U", "4h", 0, 0.1665, 0.5], ["Se", "4i", 0.2449, 0, 0.7122], ["Se", "8j", 0.2336, 0.337, 0.712]], "relaxed_in": "r²SCAN+rVV10", "starting_structure": "a calculated one from the Alexandria database"}, "ground_state": {"method": "r²SCAN+rVV10", "program": "our DFT code", "energy_above_hull_meV_per_atom": 4, "magnetic_order": "antiferromagnetic"}, "notes_on_the_results": {"notes": ["Part of Y 4d lies far down, among the s bands, which pull its lower mark down to −11.4 eV, and can pull its centre too, which comes out at −4.15 eV, so neither is given as a value.", "Part of U 6d lies far down, among the s bands, which pull its lower mark down to −13.3 eV, and can pull its centre too, which comes out at −4.77 eV, so neither is given as a value.", "The highest energy at which K 3p holds most of the states is −14.81 eV, and the next band begins 0.80 eV above that."]}, "run_times": {"this_property": ["Our DFT code, r²SCAN+rVV10 single point with density of states (24 atoms, 48 k-points, 320-point k-mesh for the density of states, spin-polarised): 27 min on 16 vCPUs (Intel Xeon)."]}}